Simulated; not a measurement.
{"formula": "Ta5GaSn2", "space_group": "I4/mcm", "property": "optical response and colour of a metal", "method": {"name": "r²SCAN", "program": "dft", "known_error": "In our tests on 21 metals, its reflectance near 633 nm missed the measured one by 4 percentage points in the median, but by 19 to 28 in copper, TiN and AuAl₂, and in an earlier test by 38 in VN."}, "notes": ["The spectrum is that of independent particles, without local fields or spin–orbit coupling. The free electrons' damping isn't calculated, but taken as 0.1 eV. The transitions between bands are smeared by 0.1 eV, and their lifetimes, which would smooth peaks and dips, are left out.", "A reflectance is a flat surface's at normal incidence, and the colour is that of its mirror reflection in daylight. They and ε are means over polarisations. The film is free-standing and has that mean ε, and the sunlight is AM1.5G. The sphere is far smaller than the wavelength, and a value for a range is a mean over photon energy.", "The lowest plasmon is taken as the first energy at which ε₁ rises through zero with an ε₂ under 2, or under 5 if that zero is sharp. The strongest peak of energy loss can lie far higher. Over 8 eV ε₁ often grazes zero, so the plasmon can be many eV wide, and another zero could have counted. Its energy hasn't been tested against measurement.", "The remaining notes are on the crystal's structure and ground state.", "r²SCAN puts grey tin, the reference for Sn, about 0.1 eV per atom too far below white tin, the metal (against the real difference in Mehl et al., arXiv:2010.07168). So a metal's formation energy can be about 0.1 eV too high for each Sn atom, as our fit to measured intermetallics also finds, with a wide scatter. That changes its energy above the hull only where elemental Sn is a competing phase."], "structure": {"cell": {"a": 10.58, "c": 5.173}, "sites": [["Ta", "4b", 0, 0.5, 0.25], ["Ta", "16k", 0.0708, 0.2183, 0], ["Ga", "4a", 0, 0, 0.25], ["Sn", "8h", 0.1689, 0.6689, 0]], "relaxed_in": "r²SCAN", "starting_structure": "a calculated one, made by putting other elements into a structure from the Materials Project or the Crystallography Open Database and relaxing it with the learned potential PET-OMat"}, "values": {"unscreened_plasma_energy_of_free_electrons_eV": 3.15, "least_unscreened_plasma_energy_over_polarisations_eV": 2.59, "polarisation_of_plasmon_and_onset": "along c", "lowest_plasmon_eV": 19.5, "interband_onset_eV": null, "reflectance_percent": {"450 nm": 49, "550 nm": 50, "633 nm": 53, "650 nm": 53}, "permittivity_at_633_nm": {"ε1": 3.9, "ε2": 22}, "interband_ε2": {"0.5 eV": 55, "0.75 eV": 39, "1 eV": 32, "1.25 eV": 28, "1.5 eV": 24, "2 eV": 22, "3 eV": 16, "5 eV": 11}, "colour_CIELAB": {"L*": 76, "a*": 2, "b*": 2, "C*": 3}, "sunlight_absorbed_by_an_opaque_piece_percent": 45, "daylight_through_a_10_nm_film_percent": 23, "width_of_hyperbolic_range_eV": 0.0, "absorption_of_a_small_sphere_in_water_um2_per_um3": {"400 to 700 nm": 13, "700 to 1350 nm": 4.8}, "mean_interband_ε2_from_800_to_2500_nm": 33}, "ground_state": {"method": "r²SCAN", "program": "dft", "energy_above_hull_meV_per_atom": 21, "magnetic_order": "none"}, "notes_on_the_results": {"notes": ["The free electrons' plasma energy is 3.15 eV (2.6 across c and 4.0 along c). The plasmon is given for light polarised along c, where the crystal conducts best. That polarisation's ε₁ first rises through zero at 0.99 eV, but with an ε₂ of 36 that is too damped to count as a plasmon. The lowest zero that is sharp, or has little loss, is the plasmon at 19.50 eV.", "Up to 8 eV, the mean ε₂ of the transitions between bands has a local peak of 12 at 7.4 eV. For light polarised along c, the ε₂ of the transitions between bands is already over 1 at 0.3 eV, the lowest energy that is looked at, so no onset is given. A clear window, in which it stays under 1 just above the plasmon, is looked for only where the plasmon lies under 5 eV.", "At 633 nm, depending on the polarisation, it reflects 52% across c and 56% along c, a contrast of 4 points.", "The absorption of a small sphere of it in water has no strong, clear peak between 0.5 and 5 eV, but rises to 47 μm² per μm³ by 5 eV. The sphere's plasmon needs ε₁ near −3.5 and a small ε₂.", "From 3.75 eV to 4.27 eV, ε₁ is negative for one polarisation and positive for another, and that is the widest of several such stretches. But to count as hyperbolic it has to be larger in size than ε₂ in both, and no such range is 0.05 eV wide. Within that stretch it comes nearest at 3.92 eV, where ε is 2.5 + 13i across c and −1.3 + 14i along c."]}, "run_times": {"this_property": ["r²SCAN single point with independent-particle optics (16 atoms, 192 k-points, 243 bands, k·p interpolation between the k-points): 2.9 min on 4 vCPUs (AMD EPYC)."]}}